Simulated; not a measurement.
{"formula": "Y3PdCu2Al3", "space_group": "P-62m", "property": "electric field gradients and quadrupole couplings", "method": {"name": "r²SCAN", "program": "our DFT code", "known_error": "In our tests on 74 crystals, 83 quadrupole couplings of various elements lay typically 10% from the measured ones, and within 25% four times in five, though small ones can be far off."}, "notes": ["The gradients are for atoms at rest. Vzz is the tensor's principal value of largest size. A coupling is the size of eQVzz/h, for the isotope's tabulated quadrupole moment Q (Stone, IAEA, INDC(NDS)-0833, 2021).", "The gradient at Pd is what is left of large parts that cancel. In our repeats of gradients over 0.3 × 10²¹ V/m² that passed our other checks, our DFT code's and VASP's sizes differed by over a quarter at 3 of 36 sites of Pd and 12 of 55 of Pt."], "caution": "Some of these results are doubtful; see the notes after them.", "values": {"sites": {"Y": {"Vzz_1e21_V_per_m2": 0.34, "asymmetry": 0.45}, "Pd": {"Vzz_1e21_V_per_m2": -4.11, "asymmetry": 0.0, "isotope": "105Pd", "quadrupole_coupling_size_MHz": 65.6, "highest_NQR_line_MHz": 19.7}, "Cu": {"Vzz_1e21_V_per_m2": 3.85, "asymmetry": 0.0, "Vzz_axis": "along c", "isotope": "63Cu", "quadrupole_coupling_size_MHz": 20.5, "highest_NQR_line_MHz": 10.2}, "Al": {"Vzz_1e21_V_per_m2": -1.01, "asymmetry": 0.08, "isotope": "27Al", "quadrupole_coupling_size_MHz": 3.59, "highest_NQR_line_MHz": 1.07}}}, "structure": {"cell": {"a": 7.02, "c": 4.097}, "sites": [["Y", "3f", 0.4179, 0, 0], ["Pd", "1a", 0, 0, 0], ["Cu", "2d", "1/3", "2/3", 0.5], ["Al", "3g", 0.7635, 0, 0.5]], "relaxed_in": "r²SCAN", "starting_structure": "a calculated one from the Open Quantum Materials Database"}, "ground_state": {"method": "r²SCAN", "program": "our DFT code", "energy_above_hull_meV_per_atom": 21, "magnetic_order": "none"}, "notes_on_the_results": {"notes": ["By Löwdin's projections, Cu's d orbitals hold 9.68 electrons, and dxy + dx²−y² − (dxz + dyz)/2 − dz² is +0.01, with z along the axis of Vzz. These counts move charge from anions to cations, so they compare only between sites with like neighbours, and to about 0.03 electron. A positive imbalance makes Vzz more positive, but uneven p orbitals, which aren't counted, often outweigh it.", "At Y, Pd and Al, a coarser mesh of k-points may change the gradient by up to a quarter, or by 0.04 × 10²¹ V/m² where it is small."]}, "run_times": {"this_property": ["Our DFT code, r²SCAN single point with electric field gradients (9 atoms, 2,880 k-points): 16 s on 16 vCPUs (AMD EPYC).", "Our DFT code, r²SCAN single point with electric field gradients (9 atoms, 1,296 k-points): 38 s on 4 vCPUs (AMD EPYC).", "Our DFT code, r²SCAN single point (9 atoms, 588 k-points): 29 s on 4 vCPUs (AMD EPYC).", "Together these used 8.7 vCPU-minutes."]}}